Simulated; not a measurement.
{"formula": "Ag2InGa", "space_group": "R-3m", "property": "optical response and colour of a metal", "method": {"name": "r²SCAN", "program": "dft", "known_error": "In our tests on 21 metals, its reflectance near 633 nm missed the measured one by 4 percentage points in the median, but by 19 to 28 in copper, TiN and AuAl₂, and in an earlier test by 38 in VN."}, "notes": ["The spectrum is that of independent particles, without local fields or spin–orbit coupling. The free electrons' damping isn't calculated, but taken as 0.1 eV. The transitions between bands are smeared by 0.1 eV, and their lifetimes, which would smooth peaks and dips, are left out.", "A reflectance is a flat surface's at normal incidence, and the colour is that of its mirror reflection in daylight. They and ε are means over polarisations. The film is free-standing and has that mean ε, and the sunlight is AM1.5G. The sphere is far smaller than the wavelength, and a value for a range is a mean over photon energy. The dip is the lowest clear local minimum from 390 to 750 nm, and its place is only rough.", "r²SCAN puts the filled d bands of Ag too high, so any transitions from them begin too low, in a true metal by some tenths of an eV.", "The lowest plasmon is taken as the first energy at which ε₁ rises through zero with an ε₂ under 2, or under 5 if that zero is sharp. The strongest peak of energy loss can lie far higher. Over 8 eV ε₁ often grazes zero, so the plasmon can be many eV wide, and another zero could have counted. Its energy hasn't been tested against measurement."], "values": {"unscreened_plasma_energy_of_free_electrons_eV": 9.06, "least_unscreened_plasma_energy_over_polarisations_eV": 7.61, "polarisation_of_plasmon_and_onset": "across c", "lowest_plasmon_eV": 10.11, "interband_onset_eV": null, "reflectance_percent": {"450 nm": 82, "550 nm": 81, "633 nm": 81, "650 nm": 80}, "permittivity_at_633_nm": {"ε1": -23, "ε2": 14}, "dip_in_reflectance": {"wavelength_nm": 740, "reflectance_percent": 77}, "interband_ε2": {"0.5 eV": 67, "0.75 eV": 37, "1 eV": 27, "1.25 eV": 18, "1.5 eV": 13, "2 eV": 13, "3 eV": 6.5, "5 eV": 3.4}, "plasmonic_quality_−ε1/ε2_at_633_nm": 1.6, "colour_CIELAB": {"L*": 92, "a*": 0, "b*": -1, "C*": 1}, "sunlight_absorbed_by_an_opaque_piece_percent": 16, "daylight_through_a_10_nm_film_percent": 24, "width_of_hyperbolic_range_eV": 0.0, "absorption_of_a_small_sphere_in_water_um2_per_um3": {"400 to 700 nm": 7.7, "700 to 1350 nm": 2.6}, "mean_interband_ε2_from_800_to_2500_nm": 29}, "structure": {"cell": {"a": 3.106, "c": 27.215}, "sites": [["Ag", "6c", 0, 0, 0.2447], ["In", "3a", 0, 0, 0], ["Ga", "3b", 0, 0, 0.5]], "relaxed_in": "r²SCAN", "starting_structure": "a calculated one from the Alexandria database"}, "ground_state": {"method": "r²SCAN", "program": "dft", "energy_above_hull_meV_per_atom": 90, "magnetic_order": "none"}, "notes_on_the_results": {"notes": ["The free electrons' plasma energy is 9.06 eV (9.7 across c and 7.6 along c). The plasmon is given for light polarised across c, where the crystal conducts best. With the transitions between bands, the lowest plasmon lies at 10.11 eV, where that polarisation's ε₁ rises through zero and ε₂, with the free electrons' part, is 1.2.", "Up to 8 eV, the mean ε₂ of the transitions between bands has a local peak of 4.8 at 4.4 eV. For light polarised across c, the ε₂ of the transitions between bands is already over 1 at 0.3 eV, the lowest energy that is looked at, so no onset is given. A clear window, in which it stays under 1 just above the plasmon, is looked for only where the plasmon lies under 5 eV.", "At 633 nm, by axis, ε is −33 + 9.3i across c and −3.7 + 24i along c. Depending on the polarisation, it reflects 91% across c and 60% along c, a contrast of 32 points by the unrounded values.", "Between 0.5 and 5 eV, a small sphere of it in water absorbs with its most prominent peak at 1.59 eV, where its cross-section for each volume is 5.4 μm² per μm³ and ε is −4.2 + 12i for the polarisation that absorbs most. By 5 eV that cross-section has risen further, to 160. The sphere's plasmon needs ε₁ near −3.5 and a small ε₂.", "From 1.67 eV to 1.83 eV, ε₁ is negative for one polarisation and positive for another. But to count as hyperbolic it has to be larger in size than ε₂ in both, and no such range is 0.05 eV wide. Within that stretch it comes nearest at 1.72 eV, where ε is −41 + 13i across c and 1.6 + 18i along c."]}, "run_times": {"this_property": ["r²SCAN single point with independent-particle optics (4 atoms, 784 k-points, 56 bands, k·p interpolation between the k-points): 54 s on 4 vCPUs (Intel Xeon)."]}}